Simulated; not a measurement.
{"formula": "CsCu2Sc3Te6", "space_group": "C2/m", "property": "relaxed structure and formation energy", "method": {"name": "r²SCAN+rVV10", "program": "dft", "known_error": "On compounds with a large volume per atom in our tests, it missed measured formation enthalpies by 0.06 eV per atom and volumes by 1.7% on average. Its competing phases and elements may have used any of our builds. Put on one zero, their energies agreed within 0.13 meV per atom in nine of ten, but about one magnetic run in fifty ended in another state."}, "notes": ["A learned potential took the relaxation's first steps, and DFT finished it. No distortion of lower symmetry was looked for, except any that an order of spins or orbitals brings, so the crystal may be unstable against one.", "The values with spin–orbit coupling rest on a further run, with no atom moved. All the others leave it out.", "The hull is built from a list of measured and predicted phases of these elements, in the same method. Most of those were relaxed by a learned potential and then loosely by DFT, which in a few left the potential's cell as it was.", "In our tests the cohesive energies of 22 transition metals missed by 0.4 eV per atom on average, and a compound carries its elements' errors in proportion.", "A label such as Sc1 counts that element's sites, in the structure's order.", "The formation energy is relative to bcc Cs, fcc Cu, hcp Sc (ferromagnetic in r²SCAN+rVV10, unlike the real metal; the moments lower that metal by about 40 meV per Sc atom) and trigonal Te.", "Our list of phases has no other structure of this formula, so none was compared.", "r²SCAN+rVV10 puts Cu's and Ag's filled d levels too high, so such a compound's gap is typically 0.6 to 1.1 eV too narrow, and can close.", "With spin–orbit coupling a gap in r²SCAN+rVV10 is usually too narrow, so it needn't be nearer the real one than the gap without."], "caution": "Some of these results are doubtful; see the notes after them.", "structure": {"cell": {"a": 17.808, "b": 4.14, "c": 10.281, "beta": 113.4}, "sites": [["Cs", "2a", 0, 0, 0], ["Cu", "4i", 0.2744, 0, 0.0835], ["Sc", "2c", 0, 0, 0.5], ["Sc", "4i", 0.2883, 0, 0.3651], ["Te", "4i", 0.1401, 0, 0.4225], ["Te", "4i", 0.2981, 0, 0.8517], ["Te", "4i", 0.4267, 0, 0.2848]], "relaxed_in": "r²SCAN+rVV10", "before_relaxation": {"source": "a calculated one from the Materials Project", "space_group": "C2/m", "cell": {"a": 17.903, "b": 4.157, "c": 10.401, "beta": 113.01}, "sites": [["Cs", "2a", 0, 0, 0], ["Cu", "4i", 0.2771, 0, 0.0821], ["Sc", "2c", 0, 0, 0.5], ["Sc", "4i", 0.2883, 0, 0.3617], ["Te", "4i", 0.1402, 0, 0.4209], ["Te", "4i", 0.2973, 0, 0.8542], ["Te", "4i", 0.4285, 0, 0.2902]]}}, "values": {"formation_energy_eV_per_atom": -1.15, "energy_above_hull_meV_per_atom": 0, "cohesive_energy_eV_per_atom": 4.21, "band_gap_eV": 0.19, "gap_is_direct": false, "least_direct_gap_eV": 0.57, "density_g_per_cm3": 5.54, "volume_Å3_per_atom": 28.99, "magnetic_order": "none", "formation_energy_with_spin_orbit_eV_per_atom": -1.142, "band_gap_with_spin_orbit_eV": 0.07, "least_direct_gap_with_spin_orbit_eV": 0.49, "dimensions_of_bonding": 3, "is_polar": false, "nearest_neighbours_Å": {"Cu–Te": 2.58, "Cu–Sc": 2.81, "Sc–Te": 2.89, "Cs–Te": 3.9}, "neighbours": {"Cs": "10 Te (4 at 3.90, 2 at 4.06 and 4 at 4.19 Å) and 2 Cs at 4.14 Å", "Cu": "4 Te (1 at 2.58, 2 at 2.66 and 1 at 2.68 Å), 2 Cu at 2.61 Å and 1 Sc at 2.81 Å [CuTe₄ tetrahedron, angles 102 to 120°]", "Sc1": "6 Te (2 at 2.91 and 4 at 2.93 Å) [ScTe₆ octahedron]", "Sc2": "1 Cu at 2.81 Å and 6 Te at 2.89 to 2.98 Å [ScTe₆ octahedron, angles 85 to 93°]", "Te1": "4 Sc (3 at 2.91 and 1 at 2.92 Å) and 1 Cs at 4.06 Å", "Te2": "3 Cu (1 at 2.58 and 2 at 2.66 Å), 2 Sc at 2.98 Å and 2 Cs at 3.90 Å", "Te3": "1 Cu at 2.68 Å, 3 Sc (1 at 2.89 and 2 at 2.93 Å) and 2 Cs at 4.19 Å"}, "lowest_mixture_of_other_formulas": [{"formula": "CsCuSc2Te4", "space_group": "C2/m", "share_of_atoms": 0.444, "formation_energy_eV_per_atom": -1.24, "structure_is_by_analogy": true}, {"formula": "CsSc5Te8", "space_group": "C2/m", "share_of_atoms": 0.389, "formation_energy_eV_per_atom": -1.49, "structure_is_by_analogy": true}, {"formula": "Cu7Te4", "space_group": "P-3m1", "share_of_atoms": 0.153, "formation_energy_eV_per_atom": -0.071, "structure_is_from": "OQMD"}, {"formula": "Cu", "share_of_atoms": 0.014}], "energy_above_that_mixture_meV_per_atom": -9}, "notes_on_the_results": {"notes": ["With a gap as narrow as this crystal's, r²SCAN+rVV10 can put the wrong valley lowest, as it does in Ge.", "Through its 4 Te, Cu shares a face with 1 Sc, edges with 2 Cu, and corners with 2 Cu (Cu–Te–Cu 102°) and 6 Sc. Through its 6 Te, Sc1 shares edges with 6 Sc, and corners with 4 Cu and 2 Sc (Sc–Te–Sc 176°). Through its 6 Te, Sc2 shares a face with 1 Cu, edges with 6 Sc, and corners with 4 Cu and 1 Sc (Sc–Te–Sc 176°). That count leaves out Cs.", "The relaxed crystal is itself among the listed phases, one from the Materials Project, and the Materials Project or the COD lists a sample in its space group.", "No moments survive from a start with parallel spins.", "The band gap is indirect, from Γ to the zone-boundary point k = (0.5, 0.5, 0). The least direct gap lies at a point near k = (0.49, 0, 0.12). Here k is in the reciprocal axes of the conventional cell."]}, "run_times": {"relaxation_and_ground_state": ["r²SCAN+rVV10 single point, 4 runs (12 atoms, 36 k-points): from 7 s (light settings) to 21 s (spin-polarised) on 4 vCPUs (AMD EPYC), summing to 52 s.", "r²SCAN+rVV10 single point, 2 runs (12 atoms): 9 s (108 k-points) and 13 s (160 k-points) on 16 vCPUs (AMD EPYC).", "r²SCAN+rVV10 relaxation (12 atoms, 60 k-points, 5 steps): 13 s on 16 vCPUs (AMD EPYC).", "r²SCAN+rVV10 single point with band energies, 2 runs (12 atoms, 81 k-points): 12 s (bands at 35 k-points) and 16 s (bands at 131 k-points) on 16 vCPUs (AMD EPYC).", "r²SCAN+rVV10+SOC single point with band energies, 2 runs (12 atoms, 36 k-points): 18 s (bands at 11 k-points) and 22 s (with a search for the band edges over many further k-points) on 16 vCPUs (AMD EPYC).", "Together these used 31 vCPU-minutes."]}}